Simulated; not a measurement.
{"formula": "TaBe3", "space_group": "R-3m", "property": "plasma frequency and Fermi velocity", "method": {"name": "r²SCAN", "program": "The DFT code and BoltzTraP2 26.3.1", "known_error": "In our tests on 28 metals, its plasma frequencies missed the measured ones by 13% in the median and were mostly too high, most of all in the magnets Fe and FeSn, at 1.7 and 2.6 times the measured."}, "notes": ["BoltzTraP2 interpolated the bands from 512 irreducible k-points. The sums over the Fermi surface are at 300 K, without spin–orbit coupling. The plasma frequency is Drude's, unscreened. All electrons are taken to have one mean free path λ, which isn't calculated. Correlations that make electrons heavier are left out."], "values": {"plasma_frequency_eV": 3.57, "rms_fermi_velocity_1e5_m_per_s": 4.62, "resistivity_times_mean_free_path_1e-16_ohm_m2": 18.8, "lowest_plasma_frequency_eV": 3.21, "highest_plasma_frequency_eV": 3.74, "resistivity_times_mean_free_path_along_best_axis_1e-16_ohm_m2": 17.5, "resistivity_times_mean_free_path_along_worst_axis_1e-16_ohm_m2": 22.1}, "structure": {"cell": {"a": 4.546, "c": 20.87}, "sites": [["Ta", "3a", 0, 0, 0], ["Ta", "6c", 0, 0, 0.1401], ["Be", "3b", 0, 0, 0.5], ["Be", "6c", 0, 0, 0.3345], ["Be", "18h", 0.1635, 0.8365, 0.2521]], "relaxed_in": "r²SCAN", "starting_structure": "a calculated one from the Materials Project"}, "ground_state": {"method": "r²SCAN", "program": "dft", "energy_above_hull_meV_per_atom": 0, "magnetic_order": "none"}, "notes_on_the_results": {"notes": ["The plasma frequency is 3.74 eV in the ab plane and 3.21 along c, with a root mean square of 3.57.", "The resistivity times λ is 17.5 × 10⁻¹⁶ Ω m² in the ab plane and 22.1 along c, with a harmonic mean of 18.8."]}, "run_times": {"this_property": ["r²SCAN single point with band energies (12 atoms, 392 k-points, bands at 80 k-points): 9 s on 4 vCPUs (AMD EPYC).", "r²SCAN single point with band energies, 4 runs (12 atoms, 392 k-points): from 7 s (bands at 196 k-points) to 11 s (bands at 320 k-points) on 16 vCPUs (AMD EPYC), summing to 34 s.", "BoltzTraP2, band interpolation and Boltzmann transport, 3 runs (12 atoms, 4 bands): from 4 s (80 irreducible k-points) to 5 s (512 irreducible k-points) on 4 vCPUs (Intel Xeon), summing to 14 s.", "Together these used 11 vCPU-minutes."]}}